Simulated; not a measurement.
{"formula": "TaN", "space_group": "P-62m", "property": "surface energy and work function", "of": {"face": "(1 0 -1 1)", "termination": "N, with Ta at 0.55 Å beneath it as cut"}, "method": {"name": "r²SCAN on a slab", "program": "dft", "known_error": "In our r²SCAN tests, work functions were 0.2 eV too low on average and up to 0.7 (37 faces of 16 crystals), and five elements' mean surface energies within 21% of measurement; compounds' are untested."}, "notes": ["The surface stress is rough: in our test on one face of a metal, it went from 0.8 to 1.9 N/m with the mesh and the thickness.", "The cut breaks 35.9 Ta–Ta (2.91 to 3.34 Å) and 21.5 Ta–N (2.16 Å) bonds per nm², for the two new faces together.", "The slab is bare and stoichiometric. A learned potential (PET-OMat) chose its cut and starting positions, from which r²SCAN relaxed it. A reconstruction may have been missed, and no other thickness was tried.", "The values leave out spin–orbit coupling."], "structure": {"cell": {"a": 5.2, "c": 2.91}, "sites": [["Ta", "1a", 0, 0, 0], ["Ta", "2d", "1/3", "2/3", 0.5], ["N", "3f", 0.3925, 0, 0]], "relaxed_in": "r²SCAN", "starting_structure": "a measured one from the Crystallography Open Database", "slab": {"atoms": 30, "thickness_A": 12.2, "surface_cell": {"a": 5.2, "b": 5.96, "gamma": 64.1}}}, "values": {"surface_energy_J_per_m2": 2.58, "work_function_eV": 4.01, "tensile_surface_stress_averaged_over_directions_N_per_m": 3.0, "outer_atoms_move_out_from_slab_middle_A": {"N": -0.11}}, "measured": ["Measured on TaN (phase not stated): work function 4.3 eV (film, approximate, gate metal)."], "ground_state": {"method": "r²SCAN", "program": "dft", "energy_above_hull_meV_per_atom": 0, "magnetic_order": "none"}, "run_times": {"this_property": ["The learned potential PET-OMat, first guess at the structure, which DFT may not use (6 atoms): 11 s on 4 vCPUs (AMD EPYC).", "The learned potential PET-OMat, screening and relaxations of candidate slabs, 3 runs (at most 112 atoms): from 31 s (1 face) to 3.0 min (11 faces) on 16 vCPUs (Intel Xeon), summing to 4.7 min.", "r²SCAN relaxation in a fixed cell, 4 runs (cell with vacuum): from 1.9 min (18 atoms, 91 k-points, 7 steps) to 6.2 min (36 atoms, 52 k-points, 5 steps) on 16 vCPUs (AMD EPYC), summing to 16 min.", "r²SCAN single point, 5 runs: from 25 s (18 atoms, 209 k-points, cell with vacuum) to 2.3 min (36 atoms, 114 k-points, cell with vacuum) on 16 vCPUs (AMD EPYC), summing to 4.5 min.", "r²SCAN single point, 3 runs (6 atoms): from 80 s (2,850 k-points) to 90 s (3,267 k-points) on 4 vCPUs (Intel Xeon), summing to 4.2 min.", "Together these used 7.0 vCPU-hours.", "These runs were for 4 cuts of its faces together."]}}